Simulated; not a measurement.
{"formula": "Pt2Si2.25Sn0.75", "space_group": "P6_3/mmc", "property": "random alloy", "of": {"alloy": "Pt2(Si1-xSnx)3", "x": 0.25}, "method": {"name": "r²SCAN on a special quasirandom cell of 60 atoms, at 0 K and without the entropy of mixing", "program": "The DFT code, and icet 4.0 for the arrangement", "known_error": "We have no test on such alloys, and in our tests on eight alloys of two metals, the mixing energy missed the measured or fitted one by 17 meV per atom on average, and by 48 in Cu–Au."}, "notes": ["Neither end member was found to have moments, and the cell was calculated without spin.", "Sn is spread evenly over 2 kinds of site, though real atoms may prefer one.", "The formation energy is relative to fcc Pt, grey Sn and diamond Si.", "r²SCAN puts grey tin, the reference for Sn, about 0.1 eV per atom too far below white tin, the metal (against the real difference in Mehl et al., arXiv:2010.07168). So a metal's formation energy can be about 0.1 eV too high for each Sn atom, as our fit to measured intermetallics also finds, with a wide scatter. That changes its energy above the hull only where elemental Sn is a competing phase."], "caution": "Some of these results are doubtful; see the notes after them.", "values": {"mixing_energy_meV_per_atom": 43.8, "interaction_parameter_eV_per_shared_site": 0.39, "formation_energy_eV_per_atom": -0.485, "density_g_per_cm3": 10.29, "volume_Å3_per_atom": 17.51, "volume_above_vegards_law_percent": 1.8}, "structure": {"cell": {"a": 4.071, "c": 12.216}, "sites": [["Pt", "4f", "1/3", "2/3", 0.1374], [{"Si": 0.75, "Sn": 0.25}, "2b", 0, 0, 0.25], [{"Si": 0.75, "Sn": 0.25}, "4f", "1/3", "2/3", 0.5683]], "relaxed_in": "r²SCAN", "starting_structure": "one between the relaxed Pt2Si3 and Pt2Sn3, both begun in the structure of Pt2Si3, which is a calculated one from the Materials Project"}, "ground_state": {"method": "r²SCAN", "program": "dft", "energy_above_hull_meV_per_atom": 66}, "notes_on_the_results": {"notes": ["The cell didn't keep the structure that is given, since its atoms lie 0.34 Å (rms) from their sites, so its values are those of a distorted form.", "Among measured and predicted phases the hull is of PtSi (Pnma), Sn and Si, and lies 22 meV per atom below the end members in this structure, from which the mixing energy is taken.", "The mixing energy takes the end members on the cell's own k-points, and would be 43.5 meV per atom with them on their usual meshes. In our tests on small cells of metals, the k-points left errors of up to 4 meV per atom in the mixing energy.", "The structure is the supercell's average, in Pt2Si3's symmetry, and the atoms lie up to 0.68 Å from its sites. A learned potential took the relaxation's first steps, and DFT finished it."]}, "run_times": {"this_property": ["r²SCAN single point, 5 runs (10 atoms): from 7 s (72 k-points, spin-polarised) to 16 s (243 k-points, spin-polarised, light settings) on 4 vCPUs, summing to 56 s.", "r²SCAN relaxation (10 atoms, 300 k-points, 5 steps): 11 s on 4 vCPUs (AMD EPYC).", "r²SCAN single point with band energies (10 atoms, 400 k-points, bands at 152 k-points): 8 s on 16 vCPUs (AMD EPYC).", "r²SCAN single point with density of states (10 atoms, 192 k-points, 1,536-point k-mesh for the density of states): 14 s on 4 vCPUs (AMD EPYC).", "r²SCAN+SOC single point with density of states (10 atoms, 192 k-points, 1,536-point k-mesh for the density of states): 12 s on 16 vCPUs (AMD EPYC).", "The learned potential PET-MAD, first guess at the structure, which DFT may not use (10 atoms): 10 s on 4 vCPUs (Intel Xeon).", "r²SCAN single point, 5 runs (10 atoms): from 8 s (192 k-points, light settings) to 18 s (484 k-points) on 4 vCPUs (AMD EPYC), summing to 64 s.", "r²SCAN single point, 3 runs: from 27 s (10 atoms, 540 k-points) to 2.6 min (60 atoms, 90 k-points) on 16 vCPUs (AMD EPYC), summing to 3.6 min.", "r²SCAN relaxation, 3 runs (4 steps): from 9 s (10 atoms, 243 k-points) to 2.5 min (60 atoms, 45 k-points) on 16 vCPUs (AMD EPYC), summing to 2.9 min.", "r²SCAN single point with band energies (10 atoms, 243 k-points, bands at 101 k-points): 9 s on 16 vCPUs (AMD EPYC).", "The learned potential PET-MAD, relaxations of the shaken end members, with the choice of their supercell (60 atoms): 45 s on 4 vCPUs (Intel Xeon).", "icet and the learned potential PET-MAD, search for a special quasirandom structure, and its relaxation to start DFT from (60 atoms): 66 s on 4 vCPUs (Intel Xeon).", "r²SCAN relaxation, unconverged, 3 runs (60 atoms, 45 k-points): from 4.6 min to 5.2 min (both of those: 6 steps) on 16 vCPUs (AMD EPYC), summing to 15 min.", "Together these used 6.1 vCPU-hours.", "Of these, the runs added for a random alloy's supercell (methods run: r²SCAN, a learned potential) used 6.0 vCPU-hours.", "A calculation may also rest on runs that weren't added for it.", "Its runs, timed or not, include those on its pure end members."]}}